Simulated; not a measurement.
{"formula": "Al3BC3", "space_group": "P6_3cm", "property": "effective masses", "method": {"name": "r²SCAN without spin–orbit coupling or phonons, as the bare bands' conductivity masses, averaged over each edge's carriers at 300 K", "program": "The DFT code and BoltzTraP2 26.3.1", "known_error": "In our tests against HSE06 with spin–orbit coupling, r²SCAN's mean masses were 8% off for the electrons of 12 semiconductors and 13% off for the holes of nine, which were mostly too light."}, "notes": ["A carrier's mass is the harmonic mean over directions.", "The distance to the next band is the least at one k-point, among the states within 0.1 eV of the edge.", "The remaining notes are on the crystal's structure and ground state.", "The gap in r²SCAN is typically 20 to 30% too narrow, by our tests."], "structure": {"cell": {"a": 5.901, "c": 15.854}, "sites": [["Al", "2a", 0, 0, 0], ["Al", "4b", "1/3", "2/3", 0.0288], ["Al", "6c", 0.3201, 0, 0.1442], ["Al", "6c", 0.3474, 0, 0.8894], ["B", "2a", 0, 0, 0.2767], ["B", "4b", "1/3", "2/3", 0.2608], ["C", "2a", 0, 0, 0.186], ["C", "2a", 0, 0, 0.3665], ["C", "4b", "1/3", "2/3", 0.1702], ["C", "4b", "1/3", "2/3", 0.3512], ["C", "6c", 0.3331, 0, 0.0169]], "relaxed_in": "r²SCAN", "starting_structure": "a calculated one from the Alexandria database"}, "values": {"electron_mass_mₑ": 0.7, "electron_masses_by_direction_mₑ": {"in the ab plane": 0.67, "along c": 0.78}, "electron_density_of_states_mass_mₑ": 1.4, "effective_density_of_conduction_states_at_300_K_per_cm3": 4.3e+19, "conduction_bottom_at": "M", "distance_to_the_next_conduction_band_eV": 0.21, "hole_mass_mₑ": 1.3, "hole_masses_by_direction_mₑ": {"in the ab plane": 1.7, "along c": 0.85}, "hole_density_of_states_mass_mₑ": 2.8, "effective_density_of_valence_states_at_300_K_per_cm3": 1.2e+20, "valence_top_at": "Γ", "distance_to_the_next_valence_band_eV": 0.0}, "ground_state": {"method": "r²SCAN", "program": "dft", "energy_above_hull_meV_per_atom": 0, "magnetic_order": "none"}, "notes_on_the_results": {"notes": ["Two bands meet at the valence top."]}, "run_times": {"this_property": ["r²SCAN single point with band energies, 6 runs (42 atoms, 32 k-points): from 10 s (bands at 16 k-points) to 2.4 min (bands at 320 k-points) on 16 vCPUs, summing to 6.2 min.", "BoltzTraP2, band interpolation and Boltzmann transport (42 atoms, 8 bands, 540 irreducible k-points): 13 s on 4 vCPUs (AMD EPYC).", "Together these used 1.7 vCPU-hours."]}}